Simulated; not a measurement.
{"formula": "Er2YbS4", "space_group": "Pnma", "property": "orbital make-up of the electronic states", "method": {"name": "r²SCAN, with Löwdin's projections of the states", "program": "our DFT code", "known_error": "In our tests on 61 crystals, our DFT code and VASP agreed within 0.05 eV on a centre and 1 point on a share nine times in ten, but another choice of orbitals often changes a share by 10 to 60% of itself, and typically moves a centre by 0.1 eV, or by 0.3 for an early metal's d and 0.7 for a metal's p."}, "notes": ["Our DFT code projects the states on free atoms' orbitals, made orthogonal by Löwdin's method, and our own script averages over energy, so counts and shares are approximate.", "A shell's centre is the mean energy of the middle 80% of its filled states, over all its element's atoms, and its marks are the means around their 10% and 90% points. Its count includes its share of the bonds, so a formally empty shell has one too.", "Energies are from the Fermi level, and states are counted down to −12 eV, or −17 for Er 5d, Yb 5d and S 3p. A shell may have gaps between its marks, so its centre is a mean and needn't be a level. Weight in a distant band can pull a mark far out, and the centre too.", "Densities of states are of both spins, and are converged to about 5%, except beside narrow peaks and in dips. Those at the Fermi level are averaged over about 0.1 eV, so beside a steep edge they take in its tail.", "Most metals' empty p shells aren't projected on, so their neighbours' counts and shares take in part of that weight.", "The d shells of Er and Yb are wide enough to take in part of the neighbours' states, so their weight in the filled states and at the Fermi level can be too high.", "These states are calculated without spin–orbit coupling, which would split Yb 4f.", "The remaining notes are on the crystal's structure and ground state.", "Er is calculated as trivalent, with its 4f electrons held in the core, so their moment and levels are left out. Its PAW file is pslibrary's, regenerated with an added f projector that was set by agreement with VASP.", "r²SCAN binds trivalent Yb too weakly, by about 0.6 eV for each Yb atom beyond its usual error, and divalent YbCl₂ by 0.4, in our tests against measurement.", "The ground state's values with spin–orbit coupling are our DFT code's without it, plus the changes that VASP finds in r²SCAN, since our DFT code can't add it with our PAW files that hold 4f electrons in the core."], "caution": "The crystal's structure or ground state is in some doubt; see the notes after the results.", "values": {"filled_shells": {"Er 5d": {"electrons_per_atom": 1.8, "centre_eV": null, "lower_mark_eV": null, "upper_mark_eV": -2.9}, "Yb 5d": {"electrons_per_atom": 1.6, "centre_eV": null, "lower_mark_eV": null, "upper_mark_eV": -3.0}, "Yb 4f": {"electrons_per_atom": 13.8, "centre_eV": -0.18, "lower_mark_eV": -0.3, "upper_mark_eV": -0.1}, "S 3p": {"electrons_per_atom": 4.7, "centre_eV": -4.15, "lower_mark_eV": -5.6, "upper_mark_eV": -2.9}}, "states_at_the_fermi_level_per_eV_per_atom": null, "mean_states_per_eV_per_atom_in_ranges_from_the_fermi_level": {"−1.5 to 0 eV": 1.33, "−0.3 to 0 eV": 6.57, "0 to 0.3 eV": 0.077, "0 to 1.5 eV": 0.29}, "shares_at_the_fermi_level_percent": {"Yb 4f": 97, "Er 5d": 1, "S 3p": 1, "Yb 5d": 1}, "states_at_the_fermi_level_per_eV_per_atom_of_its_element": null}, "structure": {"cell": {"a": 12.796, "b": 3.832, "c": 12.935}, "sites": [["Er", "4c", 0.1086, 0.25, 0.0814], ["Er", "4c", 0.1462, 0.25, 0.702], ["Yb", "4c", 0.3695, 0.25, 0.9167], ["S", "4c", 0.0331, 0.25, 0.8813], ["S", "4c", 0.2165, 0.25, 0.2637], ["S", "4c", 0.2548, 0.25, 0.5233], ["S", "4c", 0.472, 0.25, 0.1157]], "relaxed_in": "r²SCAN", "starting_structure": "a calculated one from the Materials Project"}, "ground_state": {"method": "r²SCAN", "program": "our DFT code", "energy_above_hull_meV_per_atom": 0, "magnetic_order_without_the_4f_moments_of_Er": "ferromagnetic", "kind_of_order_is_decided_in_this_method": false}, "notes_on_the_results": {"notes": ["Part of Er 5d lies far down, among the s bands, which pull its lower mark down to −13.8 eV, and can pull its centre too, which comes out at −5.46 eV, so neither is given as a value.", "Part of Yb 5d lies far down, among the s bands, which pull its lower mark down to −13.9 eV, and can pull its centre too, which comes out at −6.78 eV, so neither is given as a value.", "No value is given for the states at the Fermi level, since the states vary too steeply with energy there for an average to describe them.", "Within 1.5 eV of the Fermi level the density of states, per eV and atom and averaged over about 0.1 eV, is highest (8.32) at −0.20 eV. It stays above half of that from −0.28 to −0.08 eV. Unaveraged, it is under 0.002, as in a gap or a very light band, from about −2.14 to −0.44 eV.", "The remaining notes are on the crystal's structure and ground state.", "The magnetic order is undecided, since no order with opposed spins was tried. DFT often gives a metal weak moments, outside its 4f shells, that the real one lacks, so this one's may not be real. In the real crystal, ordered 4f spins can induce such weak moments, and set their order.", "r²SCAN puts ytterbium's filled 4f states too high, which often closes a gap, and then makes its magnetic order unreliable. In that functional the crystal's electrons nearly fill whole bands, so the real one may well be a semiconductor.", "Its moment on Yb probably comes from its 4f states lying too high, since divalent Yb has none."]}, "run_times": {"this_property": ["Our DFT code, r²SCAN single point with density of states (28 atoms, 81 k-points, 510-point k-mesh for the density of states, spin-polarised): 5.6 min on 16 vCPUs (AMD EPYC)."]}}